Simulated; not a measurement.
{"film": "amorphous In–Ga–Zn oxide (In:Ga:Zn = 2:1:2)", "defect": "an added water molecule", "series": "Water molecules in amorphous In–Ga–Zn oxide (In:Ga:Zn = 2:1:2), from site to site", "method": "Plane-wave PAW DFT in our DFT code, at the one k-point (¼, ¼, ¼) and at the film's own fixed lattice. r²SCAN found the structures, with the middle of a smooth cutoff at 330 eV in the searches and then at 540 eV. HSE06, DD-PBE0 and HISS are single points at those structures, at 510 eV. DD-PBE0 has 1/ε∞ = 0.265 of exact exchange, by the film's calculated ε∞, and HISS is a double range-separated hybrid. An even number of electrons was relaxed without spin, and then tested for a lower magnetic state in r²SCAN, but not in the hybrids. \"HSE06, relaxed\" is no single point, but has each structure converged again in HSE06. At each charge DFT relaxed starting structures about the site. Where a first round of those gave a form of the wanted sort, with an even number of electrons, a learned potential proposed more. The lowest form of that sort was taken, which needn't be the lowest in the cell. Where hops were searched, it then settled, step by step, into any lower minimum that it reaches with its charge kept, either over less than 0.2 eV or, if that minimum is no hop away, by a way no higher than its lowest hop. The film wasn't annealed about it. Only the neutral molecule was searched, whole or split into two hydroxyls. For those, each H in turn was also tried on every O within 6 Å of the chosen one, so they needn't be neighbours. The first starts lay within about 3.5 Å of the chosen O, and were followed wherever they relaxed to. No dispersion correction was added, which would lower a molecule's energy in the film. Its turning and rattling are treated as harmonic vibrations, which is crude in a wide void. A formation energy counts from the free molecule at rest. The edges are from a 2×2×2 mesh through Γ. Electrons that spread over more than a quarter of the atoms are the band's, and give no value. Atoms' charges and spins, lengths and harmonic wavenumbers are r²SCAN's, the last with all but the defect's own atoms held. A free energy adds the ideal gases, those atoms' modes and an O₂'s spin states, less the chosen O's three modes for each O of the film that those atoms include or replace, and no other change in the film's vibrations or edges. To see whether the glass itself had relaxed, each of r²SCAN's forms was undone and relaxed, which can miss a gain. A form one hop away wasn't, and may include one. It's the end of a hop that was recorded, and others may end lower. In, Ga and Zn count as bonded to O, F or N within 2.65, 2.35 and 2.5 Å, and to Cl within 0.35 more. Two anions are bonded within 2.1 Å, or 2.3 with Cl. A metal's count of O leaves out an added O₂. Its bond to O is broken or made if it passes that length by 0.15 Å on both sides. Coordinates are in Å from the middle of the defect's anions, or from the O that has most of a lone hole, as are a form's distances to the chosen site and to other forms. The film's change leaves out any atom that is added or taken out, with its bonds.", "film's_making": "The film is modelled by 7 cubic, periodic and stoichiometric cells of 161 atoms, with no surface and no hydrogen of their own. A learned potential cooled each from a melt, at 10 K/ps from 1,900 to 700 K, at no pressure. 1 more of this film's cells was dropped for beginning to crystallise. r²SCAN relaxed the cells to zero pressure, though a cube keeps a shear stress of about 1 GPa, and aged them: it put a vacancy (neutral, and +2) or a proton at each O, or a hydride beside each metal atom, relaxed, undid that and relaxed again, and kept any form that was over 0.04 eV lower with no O–O or metal–metal bond. A wider search can still find lower ones. A sputtered or ALD film isn't made so, and its structure may differ.", "known_errors": "At 30 sites of ten such defects in three compositions, r²SCAN's search was repeated with up to twice the starts and other random shakes. Of their 55 forms, 51 kept their energy within 0.05 eV. The other four differed by 0.3 to 0.5 eV (20 to 35% of r²SCAN's mean gap), two each way, so a search can miss a lower form. In cells four times as large, relaxed again in r²SCAN at the lower cutoff and with no new search, 55 formation energies moved by 0.13 eV, and 39 levels by 0.12 (root mean squares; both about 9% of that gap). Those of charged added O, of two holes and of two trapped electrons moved by up to 0.5. At the same structures, 16 r²SCAN levels differed in VASP by 0.04 eV, and 47 formation energies by 0.08 (root mean squares; 3 and 6% of that gap).", "lab_check": "No energy or level of this defect in an amorphous film was compared with a measurement, so those and their trends with composition are unchecked. In crystals, the enthalpies of making Zn(OH)₂, GaOOH and In(OH)₃ from their metals' oxides and water vapour were compared with measured ones, at 298 K and with r²SCAN's harmonic modes. HSE06's were 20% off (0.14 eV for each H₂O; a root mean square), within our bar of 0.2 eV, DD-PBE0's 19%, HISS's 18% and r²SCAN's 6%. HSE06's changes between metals were off by 97% of the measured changes (0.2 eV), which misses our bar of 50%, mostly as it binds GaOOH's water too weakly. The other hybrids' were about as far off, and r²SCAN's by 25%.", "cell": {"atoms": "In28 Ga14 Zn28 O91", "side_Å": 12.76, "film's_density_g/cm³": 6.03}, "site": "cell 5, site 91, an O that was chosen beside its cell's widest void", "cell's_gap_eV": {"r²SCAN": 1.16, "HSE06": 2.26, "DD-PBE0": 3.1, "HISS": 3.17, "HSE06, relaxed": 2.3}, "charges": [{"charge": "0", "starting_structures": "180", "it_is": "two hydroxyls", "its_anions": [{"atom": "O", "its_metals_(and_how_many_O_each_has)": "In at 2.11 Å (5 O), In at 2.22 Å (6 O)", "Bader_charge_e": -1.29}, {"atom": "O", "its_metals_(and_how_many_O_each_has)": "Ga at 1.85 Å (4 O), In at 2.16 Å (5 O)", "Bader_charge_e": -1.31}], "hydrogen": [{"nearest_O_Å": 0.995, "next_O_Å": 1.59, "between_those_O_Å": 2.58, "nearest_O's_metals": "In at 2.11 Å (5 O), In at 2.22 Å (6 O)", "other_H_Å": 2.713, "Bader_charge_e": 0.62}, {"nearest_O_Å": 0.987, "next_O_Å": 1.59, "between_those_O_Å": 2.53, "nearest_O's_metals": "Ga at 1.85 Å (4 O), In at 2.16 Å (5 O)", "other_H_Å": 2.713, "Bader_charge_e": 0.62}], "from_the_chosen_site_Å": 2.99, "film's_change": {"furthest_move": "O by 1.07 Å", "move_over_0.5_Å": "2 O", "bonds_broken": "1 In–O and 1 Ga–O", "bonds_made": "1 In–O"}, "its_own_atoms'_wavenumbers_cm⁻¹": [3214, 3076, 1272, 1215, 880, 812, 619, 465, 391, 380, 267, 169], "formation_energy_eV": {"r²SCAN": -1.0, "HSE06": -0.8, "DD-PBE0": -0.85, "HISS": -1.11, "HSE06, relaxed": -0.79}, "to_add_for_a_free_energy_eV": {"against": "0.01 bar of H₂O", "100 °C": 0.87}, "lowest_form_of_the_other_sort": {"it_is": "a whole molecule", "its_anions": [{"atom": "O", "its_metals_(and_how_many_O_each_has)": "In at 2.15 Å (5 O)", "Bader_charge_e": -1.3}], "hydrogen": [{"nearest_O_Å": 1.059, "next_O_Å": 1.41, "between_those_O_Å": 2.45, "nearest_O's_metals": "In at 2.15 Å (5 O)", "other_H_Å": 1.746, "Bader_charge_e": 0.66}, {"nearest_O_Å": 0.993, "next_O_Å": 1.72, "between_those_O_Å": 2.64, "nearest_O's_metals": "In at 2.15 Å (5 O)", "other_H_Å": 1.746, "Bader_charge_e": 0.63}], "from_the_chosen_site_Å": 4.44, "film's_change": {"furthest_move": "In by 1.39 Å", "move_over_0.5_Å": "1 In and 2 O", "bonds_broken": "2 In–O", "bonds_made": "3 In–O"}, "atoms_within_3.5_Å_xyz": "O 0.00 0.00 0.00; H 0.06 -0.96 0.23; H 0.10 0.69 0.80; In -1.84 0.19 -1.10; O 0.03 1.81 1.66; O -0.06 -2.64 -0.10; O -0.56 -0.60 -2.58; O 2.46 0.86 1.11; O -2.01 2.19 -0.42; In 2.81 1.31 -0.85; In 0.31 -2.49 -2.14; O -3.34 -0.60 0.02; Ga -1.43 2.84 1.22; O 1.47 2.90 -1.09", "its_own_atoms'_wavenumbers_cm⁻¹": [3169, 2090, 1453, 1170, 940, 854, 444, 268, 156], "formation_energy_eV": {"r²SCAN": -0.73, "HSE06": -0.47, "DD-PBE0": -0.51, "HISS": -0.69, "HSE06, relaxed": -0.48}, "to_add_for_a_free_energy_eV": {"against": "0.01 bar of H₂O", "100 °C": 0.8}}}], "two_hydroxyls_over_the_whole_molecule_eV": {"r²SCAN": -0.28, "HSE06": -0.33, "DD-PBE0": -0.34, "HISS": -0.42, "HSE06, relaxed": -0.31}, "note_on_the_runs": "A run of rough relaxations has up to four, with the time of all and the steps of the longest.", "run_times": ["rough r²SCAN relaxations of a search, in our DFT code, 48 runs (161 to 164 atoms): 243 to 2,357 s each on 4 vCPUs (AMD EPYC, Intel Xeon).", "relaxations with a learned potential, and not DFT (164 atoms): 7 s on one shared H100.", "r²SCAN relaxation and single point, in our DFT code, 3 runs (161 to 164 atoms): 164 to 252 s each on 8 vCPUs (AMD EPYC).", "single points in HSE06, DD-PBE0, HISS, with the search for lower states, in our DFT code, 2 runs (164 atoms): 41 to 50 s each on one H100.", "HSE06 relaxation and single point, in our DFT code, 2 runs (164 atoms): 23 to 29 s each on one H100.", "r²SCAN force constants by finite differences, in our DFT code, 3 runs (161 to 164 atoms): 165 to 1,128 s each on 8 vCPUs (AMD EPYC, Intel Xeon).", "the molecule H₂O in each method, with its modes, in our DFT code (3 atoms): 156 s on 8 vCPUs (AMD EPYC).", "rough r²SCAN relaxations of a search, in our DFT code (161 atoms): 73 s on 8 vCPUs (AMD EPYC).", "single points in HSE06, DD-PBE0, HISS, with the search for lower states, in our DFT code (161 atoms): 45 s on one H200.", "HSE06 relaxation and single point, in our DFT code (161 atoms): 20 s on one H200.", "single points in r²SCAN, HSE06, DD-PBE0, HISS, with the search for lower states, in our DFT code (161 atoms): 113 s on one H200.", "single points in HSE06, with the search for lower states, in our DFT code (161 atoms): 37 s on one H200."]}